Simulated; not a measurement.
{"formula": "FrCoCl3", "space_group": "P6_3/mmc", "property": "magnetocrystalline anisotropy and orbital moments", "method": {"name": "r²SCAN with spin–orbit coupling, by second variation with a local stand-in for r²SCAN's exchange–correlation kernel in the spins' response", "program": "dft", "known_error": "On insulators with first-row d³ or high-spin d⁵ ions in our tests, it missed the measured anisotropy by up to 0.35 meV per magnetic atom."}, "notes": ["These values belong to the calculated collinear order, which may well not be the real one, and another order would have others.", "The finest k-mesh has 1,400 points, with 153 empty bands and a smearing of 0.1 eV.", "The remaining notes are on the crystal's structure and ground state.", "Nearly all the compounds of Fr from which the hull is built are copies of like elements' compounds, so a missing competing phase is likelier than usual.", "In our tests on five chlorides and bromides, the gap in r²SCAN with a U was up to 1.5 eV too narrow.", "r²SCAN+U+rVV10 can choose the wrong magnetic order, or give one to a crystal that really has none."], "caution": "Some of these results are doubtful; see the notes after them.", "values": {"anisotropy_constant_MJ_per_m3": null}, "structure": {"cell": {"a": 7.268, "c": 5.97}, "sites": [["Fr", "2c", "1/3", "2/3", 0.25], ["Co", "2a", 0, 0, 0], ["Cl", "6h", 0.8448, 0.6896, 0.25]], "relaxed_in": "r²SCAN+U+rVV10 (U = 2.3 eV on Co)", "starting_structure": "a guess, made by putting other elements into another crystal's structure, with its cell estimated from like compounds, by learned potentials and a fit to DFT's volumes"}, "ground_state": {"method": "r²SCAN+U+rVV10", "program": "dft", "energy_above_hull_meV_per_atom": 0, "magnetic_order": "antiferromagnetic"}, "notes_on_the_results": {"notes": ["None of the figures below is given as a value, since r²SCAN loses the gap that the crystal has in its ground state.", "Spin–orbit coupling is added to the collinear state by second variation. In r²SCAN the spin moments within atomic spheres are Co ±2.58 μB. This calculation leaves out the U, so its moments and gap differ from the ground state's.", "The easy axis comes out as c. Spins at right angles to it, along a, cost 7.80 meV per magnetic atom more, so K = 9.16 MJ/m³, to within about 2.89 from the k-points and their smearing.", "Orbital moments within atomic spheres, in second variation, with the spins along c and then along a, and positive where parallel to the atom's spin: Co 0.539 and 0.100 μB.", "In the calculated order, spins are opposed in all of the Co–Co pairs at 2.98 Å. The real crystal's pattern can be another."]}, "run_times": {"this_property": ["r²SCAN single point with force-theorem magnetic anisotropy (10 atoms, 4×4×4 k-mesh, spin-polarised): 88 s on 4 vCPUs (Intel Xeon).", "r²SCAN single point with force-theorem magnetic anisotropy, 2 runs (10 atoms, 175 k-points, spin-polarised): 57 s and 2.6 min (1,400-point k-mesh for the non-self-consistent bands) on 16 vCPUs (Intel Xeon).", "pymatgen, Ewald sums of magnetic dipoles: 1 s on 4 vCPUs (AMD EPYC).", "Together these used 63 vCPU-minutes."]}}